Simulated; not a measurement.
{"formula": "LaPd7Cu5", "space_group": "Imm2", "property": "relaxed structure and formation energy", "method": {"name": "r²SCAN", "program": "dft", "known_error": "On alloys and other crystals with few anions or none in our tests, it missed measured formation enthalpies by 0.05 eV per atom and volumes by 1.5% on average. Its competing phases and elements may have used any of our builds. Put on one zero, their energies agreed within 0.13 meV per atom in nine of ten, but about one magnetic run in fifty ended in another state."}, "notes": ["A learned potential took the relaxation's first steps, and DFT finished it. No distortion of lower symmetry was looked for, except any that an order of spins or orbitals brings, so the crystal may be unstable against one.", "The hull is built from a list of measured and predicted phases of these elements, in the same method. Most of those were relaxed by a learned potential and then loosely by DFT, which in a few left the potential's cell as it was.", "In our tests the cohesive energies of 22 transition metals missed by 0.4 eV per atom on average, and a compound carries its elements' errors in proportion.", "The states at the Fermi level are averaged over about 0.1 eV.", "A label such as Pd1 counts that element's sites, in the structure's order.", "The formation energy is relative to double hcp La, fcc Pd (ferromagnetic in r²SCAN, unlike the real metal; the moments lower that metal by about 10 meV per Pd atom) and fcc Cu.", "Our list of phases has no other structure of this formula, so none was compared."], "values": {"formation_energy_eV_per_atom": -0.342, "energy_above_hull_meV_per_atom": 1, "cohesive_energy_eV_per_atom": 4.35, "band_gap_eV": 0.0, "states_at_fermi_level_per_eV_per_atom": 0.28, "unenhanced_sommerfeld_coefficient_mJ_per_K2_per_mol_of_atoms": 0.65, "density_g_per_cm3": 10.28, "volume_Å3_per_atom": 14.92, "magnetic_order": "none", "dimensions_of_bonding": 3, "is_polar": true, "nearest_neighbours_Å": {"Cu–Cu": 2.49, "Pd–Cu": 2.54, "La–Pd": 3.02}, "neighbours": {"La": "10 Pd at 3.02 to 3.20 Å and 10 Cu (2 at 3.28 and 8 at 3.36 Å)", "Pd1": "4 Cu at 2.70 Å, 9 Pd at 2.70 to 3.15 Å and 1 La at 3.08 Å", "Pd2": "6 Cu (4 at 2.63 and 2 at 2.69 Å), 7 Pd (1 at 2.70, 2 at 2.90 and 4 at 3.14 Å) and 1 La at 3.11 Å", "Pd3": "4 Cu at 2.56 Å, 6 Pd (2 at 2.73, 2 at 2.75 and 2 at 2.79 Å) and 2 La at 3.20 Å [distorted icosahedron]", "Pd4": "5 Cu (2 at 2.54, 2 at 2.60 and 1 at 2.76 Å), 5 Pd at 2.75 to 2.90 Å and 2 La at 3.10 Å [distorted icosahedron]", "Pd5": "5 Cu (2 at 2.65, 1 at 2.69 and 2 at 2.71 Å), 8 Pd (4 at 2.70 to 2.79 and 4 at 3.14 to 3.15 Å) and 1 La at 3.02 Å", "Cu1": "4 Cu at 2.49 Å, 6 Pd (4 at 2.69 and 2 at 2.76 Å) and 2 La at 3.28 Å [distorted icosahedron]", "Cu2": "3 Cu (2 at 2.49 and 1 at 2.51 Å), 7 Pd at 2.54 to 2.71 Å and 2 La at 3.36 Å [icosahedron]"}, "lowest_mixture_of_other_formulas": [{"formula": "Pd3Cu4", "space_group": "R-3", "share_of_atoms": 0.538, "formation_energy_eV_per_atom": -0.121, "structure_is_from": "Alexandria"}, {"formula": "LaPd4Cu", "space_group": "Cmmm", "share_of_atoms": 0.462, "formation_energy_eV_per_atom": -0.602, "structure_is_by_analogy": true}], "energy_above_that_mixture_meV_per_atom": 1}, "structure": {"cell": {"a": 4.999, "b": 8.738, "c": 8.884}, "sites": [["La", "2a", 0, 0, 0], ["Pd", "2a", 0, 0, 0.3464], ["Pd", "2a", 0, 0, 0.6502], ["Pd", "2b", 0, 0.5, 0.7241], ["Pd", "4d", 0, 0.2903, 0.4931], ["Pd", "4d", 0, 0.3457, 0.9989], ["Cu", "2b", 0, 0.5, 0.2613], ["Cu", "8e", 0.2493, 0.2538, 0.2463]], "relaxed_in": "r²SCAN", "before_relaxation": {"source": "a calculated one from the Alexandria database", "space_group": "Imm2", "cell": {"a": 5.061, "b": 8.828, "c": 8.982}, "sites": [["La", "2a", 0, 0, 0], ["Pd", "2a", 0, 0, 0.3467], ["Pd", "2a", 0, 0, 0.6499], ["Pd", "2b", 0, 0.5, 0.7229], ["Pd", "4d", 0, 0.2905, 0.493], ["Pd", "4d", 0, 0.3456, 0.9984], ["Cu", "2b", 0, 0.5, 0.2623], ["Cu", "8e", 0.2493, 0.2537, 0.2462]]}}, "notes_on_the_results": {"notes": ["The relaxed crystal is itself among the listed phases, one from Alexandria.", "No lower state came from starting with parallel spins."]}, "run_times": {"relaxation_and_ground_state": ["The learned potential PET-MAD, first guess at the structure, which DFT may not use (13 atoms): 12 s on 4 vCPUs (AMD EPYC).", "r²SCAN single point, 4 runs (13 atoms): from 23 s (160 k-points, light settings) to 43 s (160 k-points, spin-polarised, light settings) on 4 vCPUs (AMD EPYC), summing to 2.1 min.", "r²SCAN single point (13 atoms, 500 k-points): 21 s on 16 vCPUs (AMD EPYC).", "r²SCAN relaxation (13 atoms, 180 k-points, 4 steps): 18 s on 16 vCPUs (AMD EPYC).", "r²SCAN single point with band energies (13 atoms, 256 k-points, bands at 228 k-points): 29 s on 16 vCPUs (AMD EPYC).", "Together these used 27 vCPU-minutes."]}}